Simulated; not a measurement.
{"reaction": "[Si(OH)₄] + C₄H₆O₅ ⇌ [Si(C₄H₄O₅)(OH)₂(H₂O)] + H₂O", "what": "Exchange of hydroxide, oxide or water for C₄H₆O₅, to give Si(IV) with 1 × L-malate, at a net charge of 0", "ligand": {"name": "L-malate", "as_a_neutral_molecule": "C₄H₆O₅", "SMILES_without_its_movable_protons,_and_with_its_donors_numbered": "[O-:1][C@@H](CC([O-:4])=[O:5])C([O-:2])=[O:3]"}, "about": "An equilibrium in water at 25 °C and infinite dilution, of the sort that decides what wet etches, cleans and polishes dissolve and keep in solution. A complex here has one central atom, and is given in its lowest form found, with whatever number of bound waters that has. Ions and ligands are crossed to fill series, so many of these species would really precipitate, polymerise or react further, or form too slowly to be seen, and none of that is considered.", "series": ["Exchange of hydroxide, oxide or water for C₄H₆O₅, to give M(IV) with 1 × L-malate, at a net charge of 0", "Exchange of hydroxide, oxide or water for L, with a charge of 0, to give Si(IV) with 1 × L, at a net charge of 0", "Exchange of hydroxide, oxide or water for C₄H₆O₅, to give Si(IV) with n × L-malate, at a net charge of 0", "Exchange of hydroxide, oxide or water for C₄H₆O₅, to give Si(IV) with 1 × L-malate, at a net charge of q"], "method": {"solvent": "There are two models of the water, both inside a continuum. The fuller one gives each solute 12 explicit outer waters, beyond any that are bound to its centre. The other has no outer waters. The continuum has no hydrogen bonds, and hydrates small or highly charged ions too weakly, so without outer waters a reaction that neutralises charge is often too favourable by many powers of ten.", "structures": "The learned potential OrbMol-v2, with a cheap continuum and corrections from DFT, searched the number of bound waters, the donors, the protons' places, the shape and the conformation. The lowest forms were then relaxed in B3LYP-D4 by PySCF, in C-PCM water with SMD's radii, with def2-SVP on H to F, def2-TZVP on heavier atoms (less the main groups' f functions), and diffuse functions on N, chalcogens and halogens. They were ranked by their free energy in ωB97M-V, the main method, less 8 kJ/mol for each bound water, which is our estimate of its gain from outer waters. The lowest was given outer waters, as were any close second and any likely form with one or two more bound waters, which may last only among outer ones. The lowest of those was then taken, by that method and the potential's vibrations, or by DFT's own where those were in doubt. It's used in every method. The model with no outer waters uses the form from which that cluster was begun, which needn't be its own lowest. Except under its clusters, a species is described below as it is with no outer waters.", "outer_waters": "The learned potential searched about 250 arrangements of the outer waters on that form, and B3LYP-D4 relaxed the whole of the likeliest cluster in which the solute keeps its protons and ligands. Its vibrations are from one-sided differences of DFT's forces, less the potential's estimate of their anharmonic error. A solute X has the chemical potential of X(H₂O)₁₂, less that of (H₂O)₁₂ at a twelfth of the liquid's concentration. One minimum so stands for the liquid's many arrangements. Bound waters may come off as it relaxes, which leaves more than 12 outer ones, and those further ones are subtracted at water's own chemical potential. The solute's conformation isn't searched again among the waters, so it may keep an inner hydrogen bond that they would really open. A free ligand, or an ion with only water's ligands, usually has the mean of two or three independent searches. Any CCSD(T) value with outer waters is ωB97M-V's, plus what CCSD(T) changes in the reaction without them, in which each proton is for this counted as H₃O⁺ less H₂O. There is none if a species has another form among the waters.", "free_energies": "All methods share the terms for nuclear motion: a rigid rotor with B3LYP-D4's unscaled harmonic vibrations, from differences of its forces, with Grimme's free-rotor entropy for modes under about 100 cm⁻¹. Small imaginary wavenumbers, which waters' nearly free turns often give, count as real. The terms include the spin's multiplicity and the symmetry number, which for a complex and its clusters is that of its donors on the nearest ideal polyhedron, halved if it's chiral and its ligand isn't. A linear complex has the whole molecule's, if that is larger. Other forms, conformers and orbital degeneracy aren't counted. Solutes are at 1 mol/L, and water is the pure liquid.", "energies": "Final energies are single points by PySCF, in the def2-TZVPD basis with density fitting, in SMD's continuum of water at 25 °C, with SMD18's radii for Br and I and at least 2 Å for each metal. Elements past Kr have def2's scalar-relativistic core potentials, and there is no other relativity, no spin–orbit coupling and no counterpoise correction. The second continuum is C-PCM, with 1.2 times the van der Waals radii (1.32 Å for H, and at least 2.4 Å for metals) and no surface tensions. The values in a vacuum are on the same structures. There most ions with two or more negative charges don't bind their last electrons, which only the basis holds in. CCSD(T) is a composite estimate of its basis limit in a vacuum, with ωB97M-V's solvation energy added: Hartree–Fock in quadruple zeta, MP2's correlation extrapolated from triple and quadruple zeta (both by PySCF), and Psi4's DLPNO-CCSD(T) less its local MP2 in triple zeta, with its normal cut-offs, but for a tight one on pairs and looser ones on triples. The bases are jun-cc-pV(n+d)Z for H, B to F and Al to Cl, cc-pwCVnZ for the d block, and aug-cc-pwCVnZ less its highest diffuse shell for the heavier p block, with core potentials from Cu on. The d block's outer cores and the heavier p block's d shells are correlated, and other cores are frozen. On 14 small reactions of ours, the local approximation was 0.014 eV (0.6% of their mean size) from canonical CCSD(T) on average, and at most 0.04 eV (3%), and bound every complex a little too weakly.", "water": "With outer waters, a water molecule's chemical potential is the step from (H₂O)₁₂ to (H₂O)₁₃, by the means of about 16 searches of each. Without them, it's that of one molecule in the continuum, at 55.34 mol/L.", "properties": "Charges, spins and Wiberg's bond orders are of ωB97M-V's orbitals in SMD, in intrinsic atomic orbitals that are built on the free atoms' Hartree–Fock orbitals. The frontier levels are that calculation's too, where the lowest empty one is often a diffuse state, and the dipole is about the centre of mass.", "tests": "Of 464 species that were searched again with twice the starts, 13 came out over 14 kJ/mol lower with outer waters, which is 2.5 powers of ten in a constant, and 13 as much higher. The largest fall was 25 kJ/mol. Of 925 searches of outer waters on ions that had several, 1 ended over 25 kJ/mol above their middle one, or the lower of two. Such a stray is left out, but wouldn't be noticed in a complex with a ligand, which nearly always has only one. In 189 reactions with no outer waters, ωB97M-V/def2-QZVPPD was 2.9 kJ/mol from the main method on average (4.2% of their free energies' mean size). In 189 reactions with no outer waters, ωB97M-V by Psi4 was 0.9 kJ/mol from the main method on average (1.3% of their free energies' mean size).", "runs": "The runs below include those on rival forms, whose warnings needn't apply to the forms that are used."}, "results": [{"model": "with 12 outer waters", "equation": "[Si(OH)₄] + C₄H₆O₅ ⇌ [Si(C₄H₄O₅)(OH)₂(H₂O)] + H₂O", "known_error": "We found too few measured constants of this sort to check it. As a rough guide, this is the check of our binding constants. Against 553 binding constants that were measured, or follow from measured constants, ωB97M-V's values with 12 outer waters were 2.5 powers of ten off on average (50% of their mean size), with a mean error of +1.8.", "scatter": "Independent searches of one solute's outer waters scatter by about 6 kJ/mol, which here is a standard deviation of about 1.3 in the value.", "log₁₀ K of exchange": {"ωB97M-V": -2.2, "PBE0-D3(BJ)": -3.1, "r²SCAN-D4": -3.2, "CCSD(T)": -2.4}, "agreement": "The 4 methods agree in sign, and span 1.0, or 45% of ωB97M-V's value. They share the structures and the model of the water, whose errors aren't in that spread."}, {"model": "with no outer waters", "equation": "[Si(OH)₄] + C₄H₆O₅ ⇌ [Si(C₄H₄O₅)(OH)₂(H₂O)] + H₂O", "known_error": "We found too few measured constants of this sort to check it. As a rough guide, this is the check of our binding constants. Against 553 binding constants that were measured, or follow from measured constants, ωB97M-V's values with no outer waters were 9.3 powers of ten off on average (185% of their mean size), with a mean error of +9.3.", "log₁₀ K of exchange": {"ωB97M-V": -4.3, "PBE0-D3(BJ)": -4.7, "r²SCAN-D4": -4.7, "LC-ωPBE-D3(BJ)": -4.0, "CCSD(T)": -4.5}, "agreement": "The 5 methods agree in sign, and span 0.7, or 16% of ωB97M-V's value. They share the structures and the model of the water, whose errors aren't in that spread.", "in_another_continuum": {"ωB97M-V in C-PCM": -5.2}}], "free_energy's_parts_kJ_per_mol": {"ωB97M-V energy in a vacuum": 72.7, "ωB97M-V SMD solvation": -70.9, "B3LYP-D4 nuclear motion, with spin and symmetry": 22.5, "total with no outer waters": 24.3, "ωB97M-V change to the model with outer waters": -11.7, "total with 12 outer waters": 12.6}, "species": [{"species": "[Si(OH)₄]", "spin": "singlet", "coordination_number": 4, "shape": "tetrahedral", "bonds_to_the_centre": [{"donor": "OH", "B3LYP-D4_lengths_Å": [1.635, 1.635, 1.635, 1.635], "ωB97M-V_bond_orders": [0.75, 0.75, 0.75, 0.75]}], "ωB97M-V_charges_e": {"Si": 1.97, "OH, on average": -0.49}, "most_positive_proton": {"on": "O", "ωB97M-V_charge_e": 0.426, "B3LYP-D4_bond_length_Å": 0.969}, "ωB97M-V_levels_eV": {"highest filled": -11.396, "lowest empty": 0.559}, "ωB97M-V_dipole_D": 0.03, "ωB97M-V_SMD_solvation_energy_kJ_per_mol": -68.9, "CCSD_T1_diagnostic": 0.011, "B3LYP-D4_zero_point_energy_kJ_per_mol": 148.4, "B3LYP-D4_symmetric_stretch_of_the_bonds_to_the_centre_cm⁻¹": 768, "symmetry_number": 12, "searched": {"relaxations by the learned potential": 264, "constitutions ranked by DFT": 4, "forms that DFT began to relax": 3}, "its_clusters_with_outer_waters": [{"hydrogen_bonds_given_to_the_outer_waters": 4, "hydrogen_bonds_taken_from_them": 5, "ωB97M-V_charge_on_them_e": 0.13, "B3LYP-D4_bonds_to_the_centre_Å": {"OH": [1.63, 1.635, 1.639, 1.642]}, "ωB97M-V_chemical_potential_less_that_with_no_outer_waters_kJ_per_mol": 4.4}, {"hydrogen_bonds_given_to_the_outer_waters": 4, "hydrogen_bonds_taken_from_them": 4, "ωB97M-V_charge_on_them_e": 0.17, "B3LYP-D4_bonds_to_the_centre_Å": {"OH": [1.634, 1.635, 1.635, 1.64]}, "ωB97M-V_chemical_potential_less_that_with_no_outer_waters_kJ_per_mol": -0.4}, {"hydrogen_bonds_given_to_the_outer_waters": 4, "hydrogen_bonds_taken_from_them": 4, "ωB97M-V_charge_on_them_e": 0.17, "B3LYP-D4_bonds_to_the_centre_Å": {"OH": [1.622, 1.634, 1.637, 1.65]}, "ωB97M-V_chemical_potential_less_that_with_no_outer_waters_kJ_per_mol": -0.3}]}, {"species": "C₄H₆O₅", "spin": "singlet", "the_ligands'_movable_protons_are_on": {"alcohol O": 1, "carboxyl O (like atom 4)": 1, "carboxyl O (like atom 2)": 1}, "most_positive_proton": {"on": "O", "ωB97M-V_charge_e": 0.433, "B3LYP-D4_bond_length_Å": 0.977}, "ωB97M-V_most_negative_donor's_charge_e": -0.63, "ωB97M-V_levels_eV": {"highest filled": -10.602, "lowest empty": 0.84}, "ωB97M-V_dipole_D": 5.03, "ωB97M-V_SMD_solvation_energy_kJ_per_mol": -75.2, "CCSD_T1_diagnostic": 0.0148, "B3LYP-D4_zero_point_energy_kJ_per_mol": 286.2, "symmetry_number": 1, "searched": {"relaxations by the learned potential": 220, "constitutions ranked by DFT": 2, "forms that DFT began to relax": 5}, "its_clusters_with_outer_waters": [{"hydrogen_bonds_given_to_the_outer_waters": 3, "hydrogen_bonds_taken_from_them": 4, "ωB97M-V_charge_on_them_e": 0.13, "ωB97M-V_chemical_potential_less_that_with_no_outer_waters_kJ_per_mol": -12.7}, {"hydrogen_bonds_given_to_the_outer_waters": 2, "hydrogen_bonds_taken_from_them": 4, "ωB97M-V_charge_on_them_e": 0.09, "ωB97M-V_chemical_potential_less_that_with_no_outer_waters_kJ_per_mol": -6.0}, {"hydrogen_bonds_given_to_the_outer_waters": 3, "hydrogen_bonds_taken_from_them": 6, "ωB97M-V_charge_on_them_e": 0.03, "ωB97M-V_chemical_potential_less_that_with_no_outer_waters_kJ_per_mol": -4.9}]}, {"species": "[Si(C₄H₄O₅)(OH)₂(H₂O)]", "spin": "singlet", "coordination_number": 5, "shape": "trigonal bipyramidal", "opposite_each_other": ["H₂O and carboxyl O (like atom 2) of C₄H₄O₅"], "bonds_to_the_centre": [{"donor": "alcohol O of C₄H₄O₅", "B3LYP-D4_lengths_Å": [1.665], "ωB97M-V_bond_orders": [0.68]}, {"donor": "carboxyl O (like atom 2) of C₄H₄O₅", "B3LYP-D4_lengths_Å": [1.767], "ωB97M-V_bond_orders": [0.51]}, {"donor": "OH", "B3LYP-D4_lengths_Å": [1.641, 1.644], "ωB97M-V_bond_orders": [0.75, 0.75]}, {"donor": "H₂O", "B3LYP-D4_lengths_Å": [2.014], "ωB97M-V_bond_orders": [0.33]}], "ωB97M-V_charges_e": {"Si": 1.89, "C₄H₄O₅": -1.14, "OH, on average": -0.49, "H₂O": 0.22}, "the_ligands'_movable_protons_are_on": {"carboxyl O (like atom 4)": 1}, "most_positive_proton": {"on": "O", "ωB97M-V_charge_e": 0.451, "B3LYP-D4_bond_length_Å": 0.974}, "ωB97M-V_levels_eV": {"highest filled": -10.421, "lowest empty": 0.622}, "ωB97M-V_dipole_D": 15.77, "ωB97M-V_SMD_solvation_energy_kJ_per_mol": -184.2, "CCSD_T1_diagnostic": 0.0141, "B3LYP-D4_zero_point_energy_kJ_per_mol": 379.1, "symmetry_number": 1, "searched": {"relaxations by the learned potential": 264, "constitutions ranked by DFT": 30, "forms that DFT began to relax": 9}, "other_forms": [{"form": "[Si(C₄H₅O₅)(OH)₃]", "spin": "singlet", "shape": "tetrahedral", "donors": {"alcohol O of C₄H₅O₅": 1, "OH": 3}, "the_ligands'_movable_protons_are_on": {"carboxyl O (like atom 4)": 1, "carboxyl O (like atom 2)": 1}, "free_energy_above_it_with_no_outer_waters_kJ_per_mol": {"ωB97M-V": -9.5, "PBE0-D3(BJ)": -11.3, "r²SCAN-D4": -11.3, "LC-ωPBE-D3(BJ)": -7.9}}, {"form": "[Si(C₄H₄O₅)(OH)₂]", "spin": "singlet", "shape": "tetrahedral", "donors": {"alcohol O of C₄H₄O₅": 1, "carboxyl O (like atom 4) of C₄H₄O₅": 1, "OH": 2}, "the_ligands'_movable_protons_are_on": {"carboxyl O (like atom 2)": 1}, "free_energy_above_it_with_no_outer_waters_kJ_per_mol": {"ωB97M-V": -3.2, "PBE0-D3(BJ)": -6.4, "r²SCAN-D4": -2.4, "LC-ωPBE-D3(BJ)": -5.5}}], "B3LYP-D4_harmonic_wavenumbers_cm⁻¹": "35 59 74 110 133 172 203 221 229 254 270 282 314 352 361 375 402 446 488 499 505 523 589 632 644 706 724 736 825 846 855 886 921 941 945 971 1053 1126 1166 1222 1291 1301 1336 1353 1384 1424 1588 1750 1757 3059 3070 3131 3693 3717 3790 3824 3827", "B3LYP-D4_atoms_Å": "Si 0.000 0.000 0.000; O 1.268 -0.503 -0.955; C 2.504 -0.718 -0.286; C 3.657 -0.046 -1.016; C 3.550 1.457 -1.067; O 2.887 2.128 -0.297; O 4.291 1.992 -2.039; C 2.316 -0.264 1.165; O 3.201 -0.260 2.004; O 1.069 0.070 1.405; H 2.713 -1.801 -0.248; H 4.605 -0.288 -0.505; H 3.739 -0.448 -2.035; O -0.447 1.575 0.116; O -0.993 -0.087 -1.750; O -0.996 -1.123 0.670; H 4.227 2.967 -2.004; H -0.991 1.955 -0.588; H -0.742 -0.809 -2.354; H -1.965 -0.028 -1.767; H -1.750 -1.444 0.154", "forms_compared_with_outer_waters": {"about": "Each is from its own search, and as DFT left it. Their free energies are by ωB97M-V and the learned potential's vibrations, and are unsure by about 10 kJ/mol. ", "forms": [{"form": "[Si(C₄H₄O₅)(OH)₂(H₂O)]", "spin": "singlet", "shape": "trigonal bipyramidal", "donors": {"alcohol O of C₄H₄O₅": 1, "carboxyl O (like atom 2) of C₄H₄O₅": 1, "OH": 2, "H₂O": 1}, "the_ligands'_movable_protons_are_on": {"carboxyl O (like atom 4)": 1}, "free_energy_kJ_per_mol": 0}, {"form": "[Si(C₄H₅O₅)(OH)₃]", "spin": "singlet", "shape": "tetrahedral", "donors": {"alcohol O of C₄H₅O₅": 1, "OH": 3}, "the_ligands'_movable_protons_are_on": {"carboxyl O (like atom 4)": 1, "carboxyl O (like atom 2)": 1}, "free_energy_kJ_per_mol": 9}]}, "its_clusters_with_outer_waters": [{"hydrogen_bonds_given_to_the_outer_waters": 4, "hydrogen_bonds_taken_from_them": 6, "ωB97M-V_charge_on_them_e": 0.13, "B3LYP-D4_bonds_to_the_centre_Å": {"alcohol O of C₄H₄O₅": [1.67], "carboxyl O (like atom 2) of C₄H₄O₅": [1.816], "OH": [1.66, 1.663], "H₂O": [1.843]}, "ωB97M-V_chemical_potential_less_that_with_no_outer_waters_kJ_per_mol": -27.3}], "the_first_cluster's_B3LYP-D4_atoms_Å": "Si 0.000 0.000 0.000; O 1.399 -0.054 -0.910; C 2.637 0.026 -0.224; C 3.552 1.082 -0.830; C 2.987 2.478 -0.757; O 2.115 2.782 0.054; O 3.517 3.326 -1.607; C 2.306 0.233 1.253; O 3.156 0.416 2.127; O 1.036 0.145 1.485; H 3.155 -0.947 -0.290; H 4.515 1.086 -0.293; H 3.776 0.827 -1.875; O -0.767 1.425 0.370; O -0.919 -0.220 -1.582; O -0.689 -1.374 0.634; H 3.162 4.284 -1.481; H -1.098 1.999 -0.367; H -0.675 0.417 -2.338; H -1.933 -0.217 -1.485; H -1.285 -1.871 0.055; O -2.345 -1.242 2.875; H -1.868 -0.945 3.664; H -1.656 -1.332 2.180; O 4.423 4.310 2.171; H 5.069 4.389 2.889; H 3.633 3.876 2.585; O 4.205 6.616 0.758; H 3.756 7.284 1.298; H 4.249 5.806 1.329; O -0.308 1.571 -3.341; H -0.796 1.522 -4.178; H -0.719 2.313 -2.833; O -0.203 3.290 2.332; H -0.878 3.182 3.017; H -0.387 2.578 1.673; O -3.384 0.860 1.352; H -3.166 0.131 1.977; H -2.501 1.212 1.119; O 2.710 5.769 -1.339; H 3.255 6.134 -0.592; H 1.806 5.710 -0.970; O -1.406 3.248 -1.519; H -2.298 3.620 -1.581; H -0.841 3.937 -1.079; O -3.478 -0.272 -1.143; H -4.005 0.288 -1.735; H -3.570 0.133 -0.241; O 2.359 2.962 3.348; H 2.616 2.064 3.067; H 1.450 3.083 2.982; O 0.327 4.799 -0.143; H -0.048 4.808 0.756; H 1.005 4.080 -0.082; O 2.383 -0.405 4.733; H 2.633 -0.108 3.833; H 1.916 0.355 5.111"}], "run_times": ["a search by a learned potential (OrbMol-v2, with a cheap continuum), with single points by B3LYP-D4 in C-PCM water in PySCF, 2 runs (3 to 15 atoms): 18 to 54 s each on 8 vCPUs (AMD EPYC, Intel Xeon).", "relaxation of the likeliest forms by B3LYP-D4 in C-PCM water, in PySCF, 2 runs (3 to 9 atoms): 17 to 66 s each on 4 vCPUs (AMD EPYC).", "a search by a learned potential (OrbMol-v2, with a cheap continuum), with single points and forces by B3LYP-D4 in C-PCM water in PySCF (15 atoms): 92 s on 8 vCPUs (AMD EPYC).", "vibrations by B3LYP-D4 in C-PCM water, in PySCF, 2 runs (3 to 9 atoms): 5 to 109 s each on 4 vCPUs (AMD EPYC).", "def2-TZVPD single points in PySCF, in four functionals in SMD water, and in ωB97M-V also in C-PCM and a vacuum, 12 runs (3 to 21 atoms): 11 to 1,140 s each on 4 vCPUs (AMD EPYC, Intel Xeon).", "a search for forms with more bound waters by a learned potential (OrbMol-v2, with a cheap continuum), with single points by B3LYP-D4 in C-PCM water in PySCF, 2 runs (15 to 27 atoms): 43 to 138 s each on 8 vCPUs (AMD EPYC, Intel Xeon).", "a search of outer waters by a learned potential (OrbMol-v2, with a cheap continuum), 8 runs (45 to 57 atoms): 556 to 1,709 s each on 32 vCPUs (AMD EPYC, Intel Xeon).", "relaxation with outer waters by B3LYP-D4 in C-PCM water, in PySCF, 8 runs (45 to 57 atoms): 370 to 1,588 s each on 16 vCPUs (AMD EPYC, Intel Xeon).", "vibrations with outer waters by B3LYP-D4 in C-PCM water, in PySCF, 12 runs (45 to 57 atoms): 1,261 to 2,173 s each on 32 vCPUs (AMD EPYC, Intel Xeon).", "def2-TZVPD single points in PySCF, in three functionals in SMD water, 6 runs (45 to 51 atoms): 548 to 992 s each on 16 vCPUs (AMD EPYC, Intel Xeon).", "a search by a learned potential (OrbMol-v2, with a cheap continuum), with single points by B3LYP-D4 in C-PCM water in PySCF (15 atoms): 135 s on 16 vCPUs (AMD EPYC).", "relaxation of the likeliest forms by B3LYP-D4 in C-PCM water, in PySCF, 2 runs (15 to 24 atoms): 253 to 493 s each on 8 vCPUs (AMD EPYC).", "vibrations by B3LYP-D4 in C-PCM water, in PySCF, 4 runs (15 to 21 atoms): 137 to 594 s each on 16 vCPUs (AMD EPYC, Intel Xeon).", "a search by a learned potential (OrbMol-v2, with a cheap continuum), with single points and forces by B3LYP-D4 in C-PCM water in PySCF (27 atoms): 605 s on 16 vCPUs (Intel Xeon).", "def2-TZVPD single points in PySCF, in three functionals in SMD water, 2 runs (57 atoms): 863 to 960 s each on 32 vCPUs (Intel Xeon)."]}